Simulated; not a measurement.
{"material": "Pd(001) on IrO₂(100) (rutile structure)", "family": "metal films on metallic oxides", "design": {"metal": "Pd(001)", "substrate": "IrO2(100)"}, "interface": "Pd(001) on IrO₂(100) (rutile structure)", "metal_structure": "fcc", "model": "A clean film on a clean face, at 0 K. It is strained to a common cell with at least six of its atoms to a layer, and never to a smaller one or a multiple of that, even where the two lattices match, so it usually meets the face at many different sites. The work of adhesion is the work to part them, or twice the metal's surface energy if that is less. The contact angle follows from it by the Young–Dupré equation.", "method": "r²SCAN+rVV10 with PAW at 450 eV, in the DFT code. The learned potential PET-MAD searched for the face's reconstruction and the film's placing, and DFT relaxed the lowest that it found, with the ceramic's lower half held and the film's outer layers rigid. There is no dipole correction. Each material's crystal and surface energy, and an insulator's band edges, were calculated once beforehand, and aren't among this design's timed runs.", "check_against_measurements": {"summary": "No measurement of wetting was found for these crystals, so the values are unchecked. On insulating oxides and halides, the same method's changes were 0.73 J/m² off, against 0.84 for predicting none.", "properties": {}}, "known_limit": "There is no Hubbard U, and no spin unless the metal is a magnet, so the oxide's metal ions at the cut face may be poorly described.", "work_of_adhesion_J_per_m2": 2.51, "work_to_part_J_per_m2": 2.51, "work_to_part_before_sides_relax_J_per_m2": 3.16, "work_to_part_by_PET_MAD_J_per_m2": 1.7, "given_back_as_sides_relax_J_per_m2": {"film": 0.24, "ceramic": 0.4}, "contact_angle_degrees": 79, "metal_surface_energy_J_per_m2": 2.1, "ceramic_surface_energy_mean_of_both_faces_J_per_m2": 2.69, "first_layer_above_highest_ceramic_atom_angstrom": 1.49, "first_layer_to_nearest_ceramic_atom": {"Pd–O": {"least_angstrom": 1.96, "mean_angstrom": 2.26, "film_atoms": 11, "film_atoms_near_the_least": 8, "near_means_within_angstrom": 0.35}, "Pd–Ir": {"least_angstrom": 2.54, "mean_angstrom": 2.8, "film_atoms": 11, "film_atoms_near_the_least": 9, "near_means_within_angstrom": 0.35}}, "in_the_top_angstrom_of_a_cell_of_the_bare_face": "1 O and 1 Ir", "area_angstrom2": 84.8, "film_principal_strains": [0.0387, -0.02], "angle_as_laid_between_film_shortest_in_plane_bond_and_face_shortest_repeat_degrees": 25.3, "k_mesh": [4, 2, 1], "crystals": ["IrO₂ is indexed in P42/mnm, with a = 4.473 Å, c = 3.159 Å, as DFT relaxed it. It started from the Crystallography Open Database's entry 2101854, which PET-MAD relaxed first."], "structure_relaxed_by_PET_MAD": {"cell_angstrom": [[0.0, -6.318, 0.0], [13.419, -3.159, 0.0], [0.0, 0.0, 26.928]], "elements": ["O", "O", "O", "O", "O", "O", "Ir", "Ir", "Ir", "Ir", "Ir", "Ir", "O", "O", "O", "O", "O", "O", "O", "O", "O", "O", "O", "O", "Ir", "Ir", "Ir", "Ir", "Ir", "Ir", "O", "O", "O", "O", "O", "O", "O", "O", "O", "O", "O", "O", "Ir", "Ir", "Ir", "Ir", "Ir", "Ir", "O", "O", "O", "O", "O", "O", "O", "O", "O", "O", "O", "O", "Ir", "Ir", "Ir", "Ir", "Ir", "Ir", "O", "O", "O", "O", "O", "O", "Pd", "Pd", "Pd", "Pd", "Pd", "Pd", "Pd", "Pd", "Pd", "Pd", "Pd", "Pd", "Pd", "Pd", "Pd", "Pd", "Pd", "Pd", "Pd", "Pd", "Pd", "Pd", "Pd", "Pd", "Pd", "Pd", "Pd", "Pd", "Pd", "Pd", "Pd", "Pd", "Pd", "Pd", "Pd", "Pd", "Pd", "Pd", "Pd", "Pd", "Pd", "Pd", "Pd", "Pd"], "positions_angstrom": [[5.997, -6.321, 5.5], [1.524, -6.321, 5.5], [5.997, -3.162, 5.5], [1.524, -3.162, 5.5], [10.47, -6.321, 5.5], [10.47, -3.162, 5.5], [6.678, -4.742, 6.424], [2.205, -4.742, 6.424], [6.678, -1.583, 6.424], [2.205, -1.583, 6.424], [11.151, -4.742, 6.424], [11.151, -7.901, 6.424], [7.622, -6.321, 7.242], [3.149, -6.321, 7.242], [7.622, -3.162, 7.242], [3.149, -3.162, 7.242], [12.095, -6.321, 7.242], [12.095, -3.162, 7.242], [5.398, -4.739, 7.863], [0.925, -4.739, 7.863], [5.398, -1.58, 7.863], [0.925, -1.58, 7.863], [9.871, -4.739, 7.863], [9.871, -7.899, 7.863], [8.947, -6.319, 8.658], [4.474, -6.319, 8.658], [8.947, -3.16, 8.658], [4.474, -3.16, 8.658], [0.0, -3.16, 8.658], [0.0, -0.0, 8.658], [8.091, -4.739, 9.526], [3.618, -4.739, 9.526], [8.091, -7.898, 9.526], [3.618, -1.58, 9.526], [12.564, -4.739, 9.526], [12.564, -7.898, 9.526], [5.83, -6.34, 10.09], [1.344, -6.293, 10.096], [5.824, -3.177, 10.098], [1.34, -3.139, 10.1], [10.288, -6.322, 10.092], [10.289, -3.168, 10.088], [6.735, -4.766, 10.935], [2.247, -4.709, 10.948], [6.732, -1.599, 10.95], [2.248, -1.548, 10.934], [11.194, -4.744, 10.932], [11.192, -7.906, 10.918], [7.686, -6.345, 11.702], [3.191, -6.308, 11.704], [7.651, -3.2, 11.725], [3.184, -3.13, 11.69], [12.133, -6.311, 11.692], [12.136, -3.138, 11.668], [5.44, -4.771, 12.401], [0.961, -4.652, 12.455], [5.457, -1.609, 12.447], [0.944, -1.474, 12.411], [9.924, -4.793, 12.428], [9.888, -7.969, 12.377], [8.993, -6.408, 13.212], [4.501, -6.34, 13.21], [8.948, -3.218, 13.201], [4.502, -3.2, 13.197], [13.41, -6.191, 13.209], [13.398, -3.051, 13.21], [8.049, -4.865, 14.031], [3.481, -4.774, 13.824], [7.916, -7.948, 13.883], [3.517, -1.657, 13.995], [12.38, -4.615, 13.851], [12.4, -7.773, 13.974], [8.026, -8.806, 15.702], [6.444, -5.877, 15.116], [5.526, -9.789, 15.495], [11.73, -10.344, 15.66], [10.461, -7.8, 15.28], [9.356, -11.51, 15.591], [15.239, -11.764, 15.252], [14.251, -9.289, 15.562], [13.049, -13.124, 15.717], [17.838, -10.525, 15.718], [16.508, -14.24, 15.742], [7.446, -10.72, 17.493], [6.242, -8.098, 17.556], [5.043, -5.545, 17.53], [11.085, -12.243, 17.5], [9.91, -9.602, 17.521], [8.67, -6.984, 17.525], [14.8, -13.652, 17.614], [13.582, -11.145, 17.503], [12.324, -8.507, 17.572], [17.195, -12.416, 17.573], [15.969, -9.906, 17.578], [8.071, -8.887, 19.482], [6.851, -6.302, 19.482], [5.631, -10.036, 19.482], [11.731, -10.323, 19.482], [10.511, -7.738, 19.482], [9.291, -11.472, 19.482], [15.391, -11.759, 19.482], [14.171, -9.174, 19.482], [12.951, -12.908, 19.482], [17.831, -10.61, 19.482], [16.611, -14.344, 19.482], [7.461, -10.754, 21.428], [6.241, -8.169, 21.428], [5.021, -5.584, 21.428], [11.121, -12.19, 21.428], [9.901, -9.605, 21.428], [8.681, -7.02, 21.428], [14.781, -13.626, 21.428], [13.561, -11.041, 21.428], [12.341, -8.456, 21.428], [17.221, -12.477, 21.428], [16.001, -9.892, 21.428]]}, "structure_relaxed_by_DFT": {"cell_angstrom": [[0.0, -6.318, 0.0], [13.419, -3.159, 0.0], [0.0, 0.0, 26.928]], "elements": ["O", "O", "O", "O", "O", "O", "Ir", "Ir", "Ir", "Ir", "Ir", "Ir", "O", "O", "O", "O", "O", "O", "O", "O", "O", "O", "O", "O", "Ir", "Ir", "Ir", "Ir", "Ir", "Ir", "O", "O", "O", "O", "O", "O", "O", "O", "O", "O", "O", "O", "Ir", "Ir", "Ir", "Ir", "Ir", "Ir", "O", "O", "O", "O", "O", "O", "O", "O", "O", "O", "O", "O", "Ir", "Ir", "Ir", "Ir", "Ir", "Ir", "O", "O", "O", "O", "O", "O", "Pd", "Pd", "Pd", "Pd", "Pd", "Pd", "Pd", "Pd", "Pd", "Pd", "Pd", "Pd", "Pd", "Pd", "Pd", "Pd", "Pd", "Pd", "Pd", "Pd", "Pd", "Pd", "Pd", "Pd", "Pd", "Pd", "Pd", "Pd", "Pd", "Pd", "Pd", "Pd", "Pd", "Pd", "Pd", "Pd", "Pd", "Pd", "Pd", "Pd", "Pd", "Pd", "Pd", "Pd"], "positions_angstrom": [[5.997, -6.321, 5.5], [1.524, -6.321, 5.5], [5.997, -3.162, 5.5], [1.524, -3.162, 5.5], [10.47, -6.321, 5.5], [10.47, -3.162, 5.5], [6.678, -4.742, 6.424], [2.205, -4.742, 6.424], [6.678, -1.583, 6.424], [2.205, -1.583, 6.424], [11.151, -4.742, 6.424], [11.151, -7.901, 6.424], [7.622, -6.321, 7.242], [3.149, -6.321, 7.242], [7.622, -3.162, 7.242], [3.149, -3.162, 7.242], [12.095, -6.321, 7.242], [12.095, -3.162, 7.242], [5.398, -4.739, 7.863], [0.925, -4.739, 7.863], [5.398, -1.58, 7.863], [0.925, -1.58, 7.863], [9.871, -4.739, 7.863], [9.871, -7.899, 7.863], [8.947, -6.319, 8.658], [4.474, -6.319, 8.658], [8.947, -3.16, 8.658], [4.474, -3.16, 8.658], [0.0, -3.16, 8.658], [0.0, -0.0, 8.658], [8.091, -4.739, 9.526], [3.618, -4.739, 9.526], [8.091, -7.898, 9.526], [3.618, -1.58, 9.526], [12.564, -4.739, 9.526], [12.564, -7.898, 9.526], [5.836, -6.342, 10.097], [1.358, -6.29, 10.094], [5.835, -3.177, 10.099], [1.353, -3.136, 10.096], [10.305, -6.322, 10.088], [10.301, -3.169, 10.086], [6.742, -4.767, 10.923], [2.25, -4.706, 10.935], [6.736, -1.602, 10.938], [2.254, -1.546, 10.922], [11.192, -4.748, 10.926], [11.194, -7.91, 10.912], [7.685, -6.344, 11.693], [3.189, -6.306, 11.686], [7.681, -3.202, 11.683], [3.18, -3.128, 11.681], [12.132, -6.313, 11.68], [12.119, -3.146, 11.666], [5.469, -4.776, 12.385], [0.971, -4.643, 12.414], [5.473, -1.619, 12.416], [0.965, -1.47, 12.388], [9.931, -4.799, 12.413], [9.9, -7.976, 12.36], [9.014, -6.428, 13.19], [4.526, -6.336, 13.164], [8.957, -3.233, 13.177], [4.522, -3.203, 13.151], [13.441, -6.177, 13.166], [13.423, -3.038, 13.164], [8.061, -4.886, 14.007], [3.47, -4.768, 13.74], [7.918, -7.961, 13.828], [3.51, -1.645, 13.916], [12.388, -4.608, 13.788], [12.413, -7.752, 13.891], [8.033, -8.792, 15.652], [6.495, -5.887, 15.126], [5.542, -9.818, 15.498], [11.732, -10.308, 15.587], [10.453, -7.784, 15.257], [9.349, -11.484, 15.583], [15.249, -11.775, 15.21], [14.262, -9.274, 15.562], [13.021, -13.146, 15.656], [17.843, -10.55, 15.65], [16.522, -14.224, 15.662], [7.429, -10.715, 17.442], [6.249, -8.075, 17.504], [5.03, -5.556, 17.479], [11.093, -12.226, 17.438], [9.909, -9.589, 17.472], [8.669, -6.969, 17.472], [14.807, -13.628, 17.552], [13.572, -11.138, 17.432], [12.335, -8.496, 17.524], [17.203, -12.414, 17.518], [15.98, -9.905, 17.51], [8.068, -8.878, 19.405], [6.848, -6.294, 19.405], [5.628, -10.027, 19.405], [11.728, -10.314, 19.405], [10.508, -7.73, 19.405], [9.288, -11.463, 19.405], [15.388, -11.75, 19.405], [14.168, -9.166, 19.405], [12.948, -12.899, 19.405], [17.828, -10.601, 19.405], [16.608, -14.335, 19.405], [7.458, -10.745, 21.351], [6.238, -8.16, 21.351], [5.019, -5.576, 21.351], [11.118, -12.181, 21.351], [9.898, -9.596, 21.351], [8.678, -7.012, 21.351], [14.778, -13.617, 21.351], [13.558, -11.032, 21.351], [12.338, -8.448, 21.351], [17.218, -12.468, 21.351], [15.998, -9.884, 21.351]]}, "run_times": ["search of a film's placings with PET-MAD (116 atoms): 98 s on 16 vCPUs (AMD EPYC).", "r²SCAN+rVV10 relaxation of a slab, 5 runs (44 to 116 atoms): 24 to 445 s each on 16 vCPUs (AMD EPYC)."]}